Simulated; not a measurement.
{"formula": "Ta2OsB2", "space_group": "P4/mnc", "property": "electric field gradients and quadrupole couplings", "method": {"name": "r²SCAN", "program": "dft", "known_error": "These runs use's own PAW data, which differ from the ground state's."}, "notes": ["The gradients are for atoms at rest. Vzz is the tensor's principal value of largest size. A coupling is the size of eQVzz/h, for the isotope's tabulated quadrupole moment Q (Stone, IAEA, INDC(NDS)-0833, 2021).", "Spin–orbit coupling is left out, which can move the gradients at and beside Ta and Os. In our tests it moved some heavy elements' by next to nothing, and Bi's in Bi₂Se₃ by over half.", "We haven't compared a gradient at Os with measurement, so the known error doesn't cover it."], "caution": "Some of these results are doubtful; see the notes after them.", "values": {"sites": {"Ta": {"Vzz_1e21_V_per_m2": -10.5, "asymmetry": 0.56, "isotope": "181Ta", "quadrupole_coupling_size_MHz": 801, "highest_NQR_line_MHz": 166}, "Os": {"Vzz_1e21_V_per_m2": -6.91, "asymmetry": 0.0, "Vzz_axis": "along c", "isotope": "189Os", "quadrupole_coupling_size_MHz": 144, "highest_NQR_line_MHz": 71.9}, "B": {"Vzz_1e21_V_per_m2": -0.36, "asymmetry": 0.25, "isotope": "11B", "quadrupole_coupling_size_MHz": 0.35, "highest_NQR_line_MHz": 0.177}}}, "structure": {"cell": {"a": 5.878, "c": 6.865}, "sites": [["Ta", "8h", 0.1642, 0.3142, 0], ["Os", "4e", 0, 0, 0.2784], ["B", "8g", 0.1146, 0.6146, 0.25]], "relaxed_in": "r²SCAN", "starting_structure": "a calculated one from the Materials Project"}, "ground_state": {"method": "r²SCAN", "program": "dft", "energy_above_hull_meV_per_atom": 11, "magnetic_order": "none"}, "notes_on_the_results": {"notes": ["By Löwdin's projections in the DFT code, Os's d orbitals hold 6.86 electrons, and dxy + dx²−y² − (dxz + dyz)/2 − dz² is −0.20, with z along the axis of Vzz. These counts move charge from anions to cations, so they compare only between sites with like neighbours, and to about 0.03 electron. A positive imbalance makes Vzz more positive, but uneven p orbitals, which aren't counted, often outweigh it.", "At Ta and B, a coarser mesh of k-points may change the gradient by up to a quarter, or by 0.04 × 10²¹ V/m² where it is small."]}, "run_times": {"this_property": ["r²SCAN single point with electric field gradients (20 atoms, 768 k-points): 2.8 min on 4 vCPUs (Intel Xeon).", "r²SCAN single point with electric field gradients on a coarser k-mesh as a check (20 atoms, 360 k-points): 68 s on 4 vCPUs (Intel Xeon).", "r²SCAN single point (20 atoms, 360 k-points): 15 s on 16 vCPUs (AMD EPYC).", "Together these used 20 vCPU-minutes."]}}